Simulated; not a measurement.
{"formula": "Sr4In2N", "space_group": "I4_1/amd", "property": "plasma frequency and Fermi velocity", "method": {"name": "r²SCAN", "program": "The DFT code and BoltzTraP2 26.3.1", "known_error": "In our tests on 28 metals, its plasma frequencies missed the measured ones by 13% in the median and were mostly too high, most of all in the magnets Fe and FeSn, at 1.7 and 2.6 times the measured."}, "notes": ["BoltzTraP2 interpolated the bands from 335 irreducible k-points. The sums over the Fermi surface are at 300 K, without spin–orbit coupling. The plasma frequency is Drude's, unscreened. All electrons are taken to have one mean free path λ, which isn't calculated. Correlations that make electrons heavier are left out."], "structure": {"origin_choice": 2, "cell": {"a": 5.237, "c": 30.694}, "sites": [["Sr", "8e", 0, 0.25, 0.1253], ["Sr", "8e", 0, 0.25, 0.793], ["In", "8e", 0, 0.25, 0.2835], ["N", "4a", 0, 0.75, 0.125]], "relaxed_in": "r²SCAN", "starting_structure": "a calculated one from the Materials Project"}, "values": {"plasma_frequency_eV": 2.05, "rms_fermi_velocity_1e5_m_per_s": 3.22, "resistivity_times_mean_free_path_1e-16_ohm_m2": 41.3, "lowest_plasma_frequency_eV": 1.07, "highest_plasma_frequency_eV": 2.39, "resistivity_times_mean_free_path_along_best_axis_1e-16_ohm_m2": 29.9, "resistivity_times_mean_free_path_along_worst_axis_1e-16_ohm_m2": 169}, "ground_state": {"method": "r²SCAN", "program": "dft", "energy_above_hull_meV_per_atom": 0, "magnetic_order": "none"}, "notes_on_the_results": {"notes": ["The plasma frequency is 2.39 eV in the ab plane and 1.07 along c, with a root mean square of 2.05.", "The resistivity times λ is 29.9 × 10⁻¹⁶ Ω m² in the ab plane and 169 along c, with a harmonic mean of 41.3."]}, "run_times": {"this_property": ["r²SCAN single point with band energies, 5 runs (14 atoms, 128 k-points): from 11 s (bands at 30 k-points) to 34 s (bands at 320 k-points) on 16 vCPUs (AMD EPYC), summing to 1.9 min.", "BoltzTraP2, band interpolation and Boltzmann transport, 3 runs (14 atoms, 7 bands): from 2 s (30 irreducible k-points) to 4 s (335 irreducible k-points) on 4 vCPUs, summing to 8 s.", "Together these used 32 vCPU-minutes."]}}